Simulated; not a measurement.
{"formula": "C5H3Br2HgI2N", "space_group": "C2/c", "property": "point defect", "of": {"defect": "H vacancy", "site_is_one_of": [["H", "8f", 0.063, 0.1611, 0.1075], ["H", "8f", 0.1559, 0.0829, 0.8489], ["H", "8f", 0.1829, 0.38, 0.6518]]}, "method": {"name": "r²SCAN+rVV10 supercell at one k-point, searched from several starting structures in PBEsol, corrected for its size, and set against HSE06's band edges", "program": "VASP 6.6.1, with our DFT code for the band edges and the permittivity, and pydefect 0.10.1 for the correction"}, "notes": ["The remaining notes are on the crystal's structure and ground state.", "The gap in r²SCAN+rVV10 is typically 20 to 30% too narrow, by our tests.", "With spin–orbit coupling a gap in r²SCAN+rVV10 is usually too narrow, so it needn't be nearer the real one than the gap without."], "caution": "Some of these results are doubtful; see the notes after them.", "structure": {"cell": {"a": 30.925, "b": 4.259, "c": 18.733, "beta": 115.47}, "sites": [["Hg", "8f", 0.1052, 0.0926, 0.4809], ["C", "8f", 0.0944, 0.045, 0.1514], ["C", "8f", 0.1054, 0.0547, 0.2314], ["C", "8f", 0.1464, 0.0911, 0.7861], ["C", "8f", 0.1617, 0.2556, 0.6762], ["C", "8f", 0.1747, 0.2477, 0.7569], ["N", "8f", 0.1224, 0.1087, 0.6254], ["H", "8f", 0.063, 0.1611, 0.1075], ["H", "8f", 0.1559, 0.0829, 0.8489], ["H", "8f", 0.1829, 0.38, 0.6518], ["I", "8f", 0.0325, 0.3151, 0.9302], ["I", "8f", 0.1818, 0.4064, 0.4909], ["Br", "8f", 0.064, 0.2642, 0.2659], ["Br", "8f", 0.2314, 0.4478, 0.8277]], "relaxed_in": "r²SCAN+rVV10", "starting_structure": "a measured one from the Crystallography Open Database"}, "values": {"stable_charges": null, "transition_levels": null, "formation_energy_with_fermi_level_at_valence_band_top_eV": null, "formation_energy_with_fermi_level_in_mid_gap_eV": null}, "ground_state": {"method": "r²SCAN+rVV10", "program": "our DFT code", "energy_above_hull_meV_per_atom": 278, "magnetic_order": "none"}, "notes_on_the_results": {"notes": ["Charges from +3 to −1 were calculated, in a supercell of 112 atoms whose images lie 8.5 Å apart. There, at one mean-value k-point, away from Γ, VASP relaxed seven defect structures with PBEsol, and then, with r²SCAN+rVV10, the best at each charge that the defect held. A relaxation stops, often at its first step in the second functional, once it is predicted to gain under 4 meV more in the first or 8 meV in the second, and that gain is counted. One that runs out of steps may have up to 50 meV left. The size correction (after Kumagai and Oba) uses a static permittivity taken as 4.8 to 9.8 by axis. In our DFT code's perturbation theory with r²SCAN a polar vibration is too near zero in frequency to fix the permittivity, and that vibration is taken as real and very soft.", "The band edges are HSE06's, by our DFT code, 3.3 eV apart. Aligned by the mean electrostatic potential, HSE06's valence-band top lies 0.35 eV below r²SCAN+rVV10's, and its conduction-band bottom 0.37 eV above r²SCAN+rVV10's, whose gap is 2.56 eV with the supercell's settings. These values leave out spin–orbit coupling, which narrows the ground state's gap by 0.11 eV. Unless it is said below, a deep level stays put while those edges move, so its depth changes by that edge's shift.", "The defect's levels aren't settled, since at a charge of +3 and +1 a run didn't finish or didn't settle.", "The study goes on without counting those runs of the defect, so none of the numbers below is settled. That leaves no calculated state at a charge of +3 and +1, though one there may be stable. It may lie far lower, so any formation energy below may be far too high, and any charge beyond those that were calculated is a guess. As the Fermi level rises through the gap, the defect's charge goes from 0 to −1. (0/−1) lies 2.29 eV above the valence-band top and 1.00 eV below the conduction-band bottom.", "At a charge of 0, with one unpaired electron and 71% of the atoms' spin on one C, its nearest C (at first 1.09 Å away) moves about 0.05 Å outwards. At a charge of −1, its nearest C (at first 1.09 Å away) moves about 0.15 Å inwards.", "Formation energy, not settled: 1.75 eV with the Fermi level in mid-gap (1.75 eV at the valence-band top and 0.75 eV at the conduction-band bottom), with a chemical potential, counted from the element at 0 K, of −0.82 eV for H, in equilibrium with solid HgBr₂ from the Materials Project, solid HgI₂ from the Materials Project and solid NH₄Br from the Materials Project. By these energies the crystal can't form from Br₂, H₂, I₂ and N₂ at 1000 K and 1 bar (−1.08 eV for Br, −0.71 eV for H, −1.06 eV for I and −1.03 eV for N), so, of the growths that its competing phases allow, the one that needs the least of those gases is taken, whether or not it is the best. These energies put the crystal 277 meV per atom above its competing phases of other formulas, so it is taken as level with them, which narrows the chemical potentials' range or fixes them.", "At a charge of −1 the defect can capture a hole from the valence-band top, which frees 2.29 eV. Its luminescence isn't settled, since its levels aren't, so these numbers are only for information. The atoms then move, by 8.3 amu^½ Å in mass-weighted distance, and give 0.89 eV to phonons, so the emission peaks at 1.40 eV. Of that relaxation, 0.20 eV is the correction for the cell's size, mostly for the ions' polarisation beyond it. The motion and its forces are only those within the cell. By the forces that set off that motion, the phonons' mean energy is 90 meV, and so the Huang–Rhys factor is 9.8. That makes the band 0.67 eV wide at half its height in the cold, and 0.69 eV at 300 K. The two states' parabolas cross 0.55 eV up, which is the classical barrier to capture without light. Any error in HSE06's gap passes into these energies.", "At a charge of +3 and +1 at least one starting structure didn't settle, or rearranged the whole cell, and is left out. It didn't settle on every site, so a lower one may have been missed.", "The remaining notes are on the crystal's structure and ground state.", "The ground state's band edges weren't searched for again with spin–orbit coupling, so its gap with that may be too wide."], "on_the_method": {"known_error": "This sort of defect wasn't checked systematically, but donors' levels deeper than 0.1 eV were 0.4 eV from measured ones on average, and anion vacancies' 0.6 eV; formation energies were 0.5 eV off for Schottky and Frenkel pairs, nearly all in halides, and a like calculation of neutral oxygen vacancies was 0.8 eV off."}}, "run_times": {"this_property": ["Our DFT code, r²SCAN single point, 2 runs (56 atoms): 15 s (12 k-points) and 2.0 min (45 k-points) on 16 vCPUs (Intel Xeon).", "Our DFT code, r²SCAN single point with band energies, 4 runs (56 atoms): from 30 s (12 k-points, bands at 26 k-points) to 64 s (12 k-points, bands at 27 k-points) on 16 vCPUs (Intel Xeon), summing to 2.9 min.", "Our DFT code, HSE06 single point with band energies (56 atoms, 5 k-points, bands at 2 k-points): 5.2 min on 32 vCPUs (Intel Xeon).", "Our DFT code, r²SCAN DFPT Γ-point phonons, permittivity and Born charges with their ground state (56 atoms, 20 k-points, further k-points of its own for the field's response): 16 min on 16 vCPUs (Intel Xeon).", "pydefect, finite-size charge corrections, 3 runs: 3 s each on 4 vCPUs, summing to 9 s.", "Its runs, timed or not, include those on the perfect crystal, and any on an element, but not those behind its hull of competing phases."]}}